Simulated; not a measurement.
{"formula": "Mg2SnSiAs4", "space_group": "I-4", "property": "infrared spectrum", "method": {"name": "r²SCAN+rVV10, from the harmonic vibrations at Γ and the Born charges, with the response to a field in r²SCAN", "program": "dft", "known_error": "In our tests of r²SCAN on 200 measured infrared and Raman lines of 41 crystals, half of the frequencies were within 1.6% and nine in ten within 7%, soft ones worst, but no intensity was compared with a measurement."}, "notes": ["By symmetry, the optical modes are 3A, seen in Raman spectra alone; and 6B + 6E, seen in both Raman and infrared spectra.", "The lines are at their harmonic, transverse frequencies. Stability away from Γ wasn't calculated. Only some are described one by one, mostly the strongest. Intensities are areas, averaged over directions and for a mole of the formula as it's written. A relative one has the largest as 100. Brackets give the direction of the field that is absorbed. Only the main shares of the kinetic energy are given. A line with no motion named may still stretch bonds.", "The values leave out spin–orbit coupling.", "The remaining notes are on the crystal's structure and ground state.", "The gap in r²SCAN+rVV10 is typically 20 to 30% too narrow, by our tests."], "caution": "Some of these results are doubtful; see the notes after them.", "values": {"infrared_active_lines": 12, "strongest_line_cm-1": 384, "its_intensity_km_per_mol": 636, "total_intensity_km_per_mol": 2293, "highest_polar_longitudinal_frequency_cm-1": 397, "lines": [{"frequency_cm-1": 73, "symmetry": "E (⊥ c)", "relative_intensity": 0, "raman_active": true, "kinetic_energy": "As 66%, Mg 16%, Sn 16%"}, {"frequency_cm-1": 94, "symmetry": "B (∥ c)", "relative_intensity": 2, "raman_active": true, "kinetic_energy": "As 48%, Sn 35%, Mg 18%"}, {"frequency_cm-1": 219, "symmetry": "E (⊥ c)", "relative_intensity": 14, "raman_active": true, "kinetic_energy": "As 51%, Sn 41%"}, {"frequency_cm-1": 224, "symmetry": "B (∥ c)", "relative_intensity": 15, "raman_active": true, "kinetic_energy": "As 55%, Sn 41%"}, {"frequency_cm-1": 268, "symmetry": "B (∥ c)", "relative_intensity": 21, "raman_active": true, "kinetic_energy": "Mg 65%, As 35%"}, {"frequency_cm-1": 276, "symmetry": "E (⊥ c)", "relative_intensity": 59, "raman_active": true, "kinetic_energy": "Mg 82%, As 16%"}, {"frequency_cm-1": 289, "symmetry": "E (⊥ c)", "relative_intensity": 82, "raman_active": true, "kinetic_energy": "Mg 76%, As 23%"}, {"frequency_cm-1": 303, "symmetry": "B (∥ c)", "relative_intensity": 22, "raman_active": true, "kinetic_energy": "Mg 74%, As 26%"}, {"frequency_cm-1": 374, "symmetry": "B (∥ c)", "relative_intensity": 44, "raman_active": true, "kinetic_energy": "Si 82%, As 15%", "motion": "stretches Si–As"}, {"frequency_cm-1": 384, "symmetry": "E (⊥ c)", "relative_intensity": 100, "raman_active": true, "kinetic_energy": "Si 81%, As 19%", "motion": "stretches Si–As"}], "all_absorbing_lines_cm-1": [73, 94, 112, 127, 219, 224, 268, 276, 289, 303, 374, 384], "their_relative_intensities": [1, 2, 2, 0, 14, 15, 21, 59, 82, 22, 44, 100]}, "structure": {"cell": {"a": 5.98, "c": 11.289}, "sites": [["Mg", "2a", 0, 0, 0], ["Mg", "2c", 0, 0.5, 0.25], ["Sn", "2b", 0, 0, 0.5], ["Si", "2d", 0, 0.5, 0.75], ["As", "8g", 0.2298, 0.268, 0.8665]], "relaxed_in": "r²SCAN+rVV10", "starting_structure": "a calculated one from the Open Quantum Materials Database"}, "ground_state": {"method": "r²SCAN+rVV10", "program": "dft", "energy_above_hull_meV_per_atom": 3, "magnetic_order": "none"}, "notes_on_the_results": {"notes": ["The second strongest line, at 289 cm⁻¹, is 82% as strong as the strongest, so a small error could make them change places.", "The Born charges, as means over directions and each element's atoms, are 1.91 for Mg, 2.43 for Sn, 2.14 for Si and −2.10 for As."]}, "run_times": {"this_property": ["r²SCAN+rVV10 finite-difference Γ-point phonons with their ground state (8 atoms, 75 k-points): 7.8 min on 16 vCPUs (Intel Xeon).", "r²SCAN DFPT permittivity and Born charges with their ground state (8 atoms, 75 k-points, 672-point k-mesh for the field's response in a reduced basis): 8.7 min on 16 vCPUs (AMD EPYC).", "Together these used 4.4 vCPU-hours."]}}